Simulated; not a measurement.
{"formula": "BaPtAsO6", "space_group": "P312", "property": "orbital make-up of the electronic states", "method": {"name": "r²SCAN, with Löwdin's projections of the states", "program": "our DFT code", "known_error": "In our tests on 61 crystals, our DFT code and VASP agreed within 0.05 eV on a centre and 1 point on a share nine times in ten, but another choice of orbitals often changes a share by 10 to 60% of itself, and typically moves a centre by 0.1 eV, or by 0.3 for an early metal's d and 0.7 for a metal's p."}, "notes": ["Our DFT code projects the states on free atoms' orbitals, made orthogonal by Löwdin's method, and our own script averages over energy, so counts and shares are approximate.", "A shell's centre is the mean energy of the middle 80% of its filled states, over all its element's atoms, and its marks are the means around their 10% and 90% points. Its count includes its share of the bonds, so a formally empty shell has one too.", "What a shell has below the lowest energy that is counted, as in the 2s bands of N, O and F, is left out, so its count can be short.", "Energies are from the Fermi level, and states are counted down to −12 eV, or −17 for Ba 5p and As 4s. A shell may have gaps between its marks, so its centre is a mean and needn't be a level. Weight in a distant band can pull a mark far out, and the centre too.", "Densities of states are of both spins, and are converged to about 5%, except beside narrow peaks and in dips. Those at the Fermi level are averaged over about 0.1 eV, so beside a steep edge they take in its tail.", "The rest of the states lies in shells that aren't named, such as most elements' outer s, or in no orbital, as between the atoms. Most metals' empty p shells aren't projected on, so their neighbours' counts and shares take in part of that weight.", "The empty d shell of Ba is projected on for the shares, and not for the counts.", "The d shell of Ba is wide enough to take in part of the neighbours' states, so its weight at the Fermi level can be too high.", "These states are calculated without spin–orbit coupling, which would split Ba 5p and Pt 5d.", "The remaining notes are on the crystal's structure and ground state.", "Without a U, r²SCAN can turn an insulating oxide or halide with moments into a metal.", "r²SCAN can give a metal moments that are too large, or that the real one lacks, and can choose the wrong order."], "caution": "The crystal's structure or ground state is in some doubt; see the notes after the results.", "structure": {"cell": {"a": 5.089, "c": 5.825}, "sites": [["Ba", "1a", 0, 0, 0], ["Pt", "1d", "1/3", "2/3", 0.5], ["As", "1f", "2/3", "1/3", 0.5], ["O", "6l", 0.3887, 0.0195, 0.6814]], "relaxed_in": "r²SCAN", "starting_structure": "a calculated one from the Alexandria database"}, "values": {"filled_shells": {"Ba 5p": {"electrons_per_atom": 5.9, "centre_eV": -10.96, "lower_mark_eV": -11.2, "upper_mark_eV": -9.3}, "Pt 5d": {"electrons_per_atom": 7.4, "centre_eV": -4.37, "lower_mark_eV": -7.0, "upper_mark_eV": -0.5}, "As 4s": {"electrons_per_atom": 0.7, "centre_eV": -9.52, "lower_mark_eV": -10.9, "upper_mark_eV": -5.8}, "As 4p": {"electrons_per_atom": 1.1, "centre_eV": -5.84, "lower_mark_eV": -7.3, "upper_mark_eV": -3.0}, "O 2p": {"electrons_per_atom": 4.9, "centre_eV": -3.32, "lower_mark_eV": -7.0, "upper_mark_eV": -1.0}}, "states_at_the_fermi_level_per_eV_per_atom": 0.14, "mean_states_per_eV_per_atom_in_ranges_from_the_fermi_level": {"−1.5 to 0 eV": 0.46, "−0.3 to 0 eV": 0.4, "0 to 0.3 eV": 0.33, "0 to 1.5 eV": 0.074}, "shares_at_the_fermi_level_percent": {"O 2p": 60, "Pt 5d": 35, "Ba 5d": 1, "As 4p": 1, "the rest": 2}, "states_at_the_fermi_level_per_eV_per_atom_of_its_element": {"Ba 5d": 0.014, "Pt 5d": 0.45, "As 4s": 0.002, "As 4p": 0.011, "O 2p": 0.13}}, "ground_state": {"method": "r²SCAN", "program": "our DFT code", "energy_above_hull_meV_per_atom": 75, "magnetic_order": "ferromagnetic", "kind_of_order_is_decided_in_this_method": false}, "notes_on_the_results": {"notes": ["Within 1.5 eV of the Fermi level the density of states, per eV and atom and averaged over about 0.1 eV, is highest (0.89) at the lower end of that range. Within 1.5 eV of the Fermi level it is lowest (0.000) at the upper end of that range.", "The remaining notes are on the crystal's structure and ground state.", "The magnetic order is undecided, since the lowest states are too close to rank with confidence.", "A distortion to a lower symmetry strains the crystal by up to 1.5% and shifts atoms by up to 0.04 Å, which is averaged out in the structure that is given."]}, "run_times": {"this_property": ["Our DFT code, r²SCAN single point with density of states, 2 runs (9 atoms, 384 k-points, 2,475-point k-mesh for the density of states, spin-polarised): 89 to 94 s each on 16 vCPUs (AMD EPYC).", "Of these, the runs added for the analysis of the shells (methods run: r²SCAN) used 25 vCPU-minutes.", "Of these, the runs added for the analysis of the Fermi level (methods run: r²SCAN) used 24 vCPU-minutes.", "A calculation may also rest on runs that weren't added for it."]}}